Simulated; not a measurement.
{"formula": "BiCr2TaO8", "space_group": "Cmmm", "property": "magnetic ordering temperature, exchange couplings and magnons", "method": {"name": "r²SCAN+U (U = 1 eV on Cr) fit to collinear orders' energies, with a classical Monte Carlo", "program": "The DFT code and UppASD 6.0.2", "known_error": "On oxides and fluorides with a U it was mostly too low, and came within a quarter of the measured ordering temperature for 7 of 9 in our first test but only 1 of 11 in a second, where it gave 0.1 to 2 times the measured one, and it was far too high for a ferromagnetic iodide."}, "notes": ["These values belong to the calculated collinear order, which may well not be the real one, and another order would have others.", "The couplings are from the energies of collinear orders, with the relaxed crystal held. 19 runs were made, in cells of up to 24 atoms. The k-meshes have 72 to 150 points.", "The Curie–Weiss temperature is much rougher than an ordering temperature, and can have the wrong sign where couplings compete.", "A coupling's neighbours are the number of such pairs that an atom of its first site has, on average.", "With the same couplings, quantum spins S would have mean-field and Curie–Weiss temperatures (S + 1)/S times as large as these classical ones.", "With a U the couplings and magnons may still be too strong. Classical spins order too low, which can hide that in the temperature.", "The values leave out spin–orbit coupling.", "The remaining notes are on the crystal's structure and ground state.", "In our tests on oxides, the gap in r²SCAN with a U missed measured ones by 0.5 eV on average, and was about as often too wide as too narrow.", "r²SCAN+U can choose the wrong magnetic order, or give one to a crystal that really has none."], "caution": "Some of these results are doubtful; see the notes after them.", "structure": {"cell": {"a": 6.494, "b": 6.612, "c": 6.325}, "sites": [["Bi", "2a", 0, 0, 0], ["Cr", "4l", 0, 0.5, 0.259], ["Ta", "2d", 0, 0, 0.5], ["O", "4g", 0.3167, 0, 0], ["O", "4h", 0.3047, 0, 0.5], ["O", "8n", 0, 0.201, 0.266]], "relaxed_in": "r²SCAN+U (U = 1 eV on Cr)", "starting_structure": "a calculated one from the Alexandria database"}, "values": {"neel_temperature_K": null, "mean_field_temperature_K": null, "curie_weiss_temperature_K": -23, "model_keeps_the_order": null, "magnon_bandwidth_meV": null, "mean_spins_with_what_they_induce_μB": {"Cr": 3.0}, "chief_couplings": [{"pair": "Cr–Cr", "distance_Å": 3.28, "neighbours": 1, "spins": "parallel", "J_meV": 8.6}, {"pair": "Cr–Cr", "distance_Å": 4.63, "neighbours": 4, "spins": "opposed", "J_meV": -1.3}, {"pair": "Cr–Cr", "distance_Å": 5.55, "neighbours": 4, "spins": "parallel", "J_meV": -0.26}, {"pair": "Cr–Cr", "distance_Å": 5.68, "neighbours": 4, "spins": "opposed", "J_meV": -0.7}, {"pair": "Cr–Cr", "distance_Å": 6.32, "neighbours": 2, "spins": "opposed", "J_meV": -0.6}, {"pair": "Cr–Cr", "distance_Å": 6.49, "neighbours": 2, "spins": "parallel", "J_meV": -1.8}, {"pair": "Cr–Cr", "distance_Å": 7.17, "neighbours": 2, "spins": "opposed", "J_meV": -0.34}, {"pair": "Cr–Cr", "distance_Å": 7.27, "neighbours": 2, "spins": "parallel", "J_meV": 0.15}]}, "ground_state": {"method": "r²SCAN+U", "program": "dft", "energy_above_hull_meV_per_atom": 116, "magnetic_order": "antiferromagnetic"}, "notes_on_the_results": {"notes": ["They are fitted to E = −Σ J e·e over pairs of unit vectors, so a positive J favours parallel spins. There are 9 couplings, out to 7.3 Å, which take in those of longer bonds. Of the couplings, 1 is too small to tell from none, and taken as none. The fit has no separate term for 2 bonds within that reach, the shortest at 6.61 Å, so their couplings are either missing or taken in by others. The fit misses the energies by 0.20 meV per spin, where those energies span 15 meV per spin. With only 7 of the couplings it misses by 0.51, so the others may be standing in for something else, and the results are rough.", "All of one atom's couplings add up to: Cr +14.3 meV. In such a sum each counts as positive where it favours this order. In the model, parallel spins lie 10 meV per spin above this order, with the structure held.", "Cooled in UppASD, the model ends in a spiral or canted state, 0.32 meV per spin below this order. That gain is 4.2% of the cooled state's energy. In that state the Cr–Cr pairs at 4.63 Å that are opposed in this order have a mean cosine of −0.66, and the Cr–Cr pairs at 6.49 Å that are parallel in this order have a mean cosine of −0.14. The gain is under twice what the fit misses its own energies by, so it doesn't show which state is really lower.", "In a classical Monte Carlo (UppASD) the cooled state orders at 19 K, against 58 K in mean field. Since that state isn't the collinear order that was calculated, neither of its temperatures is given as a value."]}, "run_times": {"this_property": ["r²SCAN+U single point, 17 runs (24 atoms, spin-polarised): from 8 s (96 k-points) to 36 s (72 k-points) on 16 vCPUs, summing to 5.3 min.", "r²SCAN+U single point, 2 runs (12 atoms, 150 k-points, spin-polarised): 21 to 28 s each on 4 vCPUs.", "UppASD, classical Heisenberg Monte Carlo temperature scan with the model's ground state (4 spins and 42 couplings per cell, supercells of some thousands of spins): 30 s on 16 vCPUs (AMD EPYC).", "Together these used 96 vCPU-minutes."]}}